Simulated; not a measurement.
{"formula": "Ag2CdSiTeSe3", "space_group": "Cm", "property": "point defect", "of": {"defect": "N on Te's site"}, "method": {"name": "r²SCAN+rVV10 supercell at one k-point, searched from several starting structures in PBEsol, corrected for its size, and set against HSE06's band edges", "program": "VASP 6.6.1, with our DFT code for the band edges and the permittivity, and pydefect 0.10.1 for the correction", "known_error": "Twenty-four acceptors' levels were 0.26 eV from measured ones on average, and mostly too deep; formation energies were 0.5 eV off for Schottky and Frenkel pairs, nearly all in halides, and a like calculation of neutral oxygen vacancies was 0.8 eV off."}, "notes": ["Charges from +1 to −1 were calculated, in a supercell of 48 atoms whose images lie 11.1 Å apart. There, at one mean-value k-point, away from Γ, VASP relaxed eight defect structures with PBEsol, and then, with r²SCAN+rVV10, the best at each charge that the defect held. A relaxation stops, often at its first step in the second functional, once it is predicted to gain under 4 meV more in the first or 8 meV in the second, and that gain is counted. One that runs out of steps may have up to 50 meV left. The size correction (after Kumagai and Oba) uses a static permittivity of 9.7 to 11.2 by axis.", "Only the nearest neighbours are listed, so longer bonds may be left out.", "The remaining notes are on the crystal's structure and ground state.", "r²SCAN+rVV10 puts Cu's and Ag's filled d levels too high, so such a compound's gap is typically 0.6 to 1.1 eV too narrow, and can close."], "caution": "Some of these results are doubtful; see the notes after them.", "structure": {"cell": {"a": 8.453, "b": 8.272, "c": 7.328, "beta": 124.04}, "sites": [["Ag", "4b", 0, 0.2284, 0], ["Cd", "2a", 0.4725, 0, 0.4823], ["Si", "2a", 0.965, 0, 0.4795], ["Te", "2a", 0.3234, 0, 0.7419], ["Se", "2a", 0.8543, 0, 0.7006], ["Se", "4b", 0.3675, 0.2787, 0.2518]], "relaxed_in": "r²SCAN+rVV10", "starting_structure": "a calculated one from the Open Quantum Materials Database"}, "values": {"host_band_gap_eV": 1.21, "stable_charges": [0, -1], "transition_levels": [{"charges": "0/-1", "above_valence_band_eV": 0.1, "below_conduction_band_eV": 1.11, "kind": "shallow acceptor"}], "formation_energy_with_fermi_level_at_valence_band_top_eV": {"0": 3.35, "-1": 3.45}, "formation_energy_with_fermi_level_in_mid_gap_eV": 2.85, "growth_for_these_energies": {"favours_the_defect": "most", "chemical_potentials_from_elements_at_0_K_eV": {"N": -1.58, "Te": 0.0}, "in_equilibrium_with": ["the phases into which the crystal would decompose, in its place", "elemental Te", "solid Ag₂Te from the Materials Project", "solid SiSe₂ (structure by analogy)", "solid Si₃N₄ from the Materials Project", "solid Ag₈SiSe₆ from Alexandria"]}}, "ground_state": {"method": "r²SCAN+rVV10", "program": "our DFT code", "energy_above_hull_meV_per_atom": 62, "magnetic_order": "none"}, "notes_on_the_results": {"notes": ["Aligned by the mean electrostatic potential, HSE06's valence-band top lies 0.34 eV below r²SCAN+rVV10's, and its conduction-band bottom 0.22 eV above r²SCAN+rVV10's, whose gap is 0.65 eV with the supercell's settings. These values leave out spin–orbit coupling, which hardly changes the ground state's gap. Unless it is said below, a deep level stays put while those edges move, so its depth changes by that edge's shift.", "The level (0/−1) is shallow: no deeper state of its hole was found by a search that began in PBEsol, and a hydrogen-like model with a calculated band mass of 0.81 free-electron masses binds it by roughly 0.097 eV.", "At a charge of −1, it has 1 Si at 1.67 Å, 1 Cd at 2.20 Å and 2 Ag at 2.25 Å, where Te had 1 Si at 2.52 Å, 2 Ag at 2.77 Å and 1 Cd at 2.81 Å, and lies 0.5 Å off the site, and 2 Ag atoms have moved 0.8 Å towards the defect's site.", "These energies put the crystal 62 meV per atom above its competing phases of other formulas, so it is taken as level with them, which narrows the chemical potentials' range or fixes them.", "N₂ is taken as no richer than at 1000 K and 1 bar, and all else is at 0 K. No growth is in equilibrium with so unstable a crystal. Its own atoms' chemical potentials are on average 0.06 eV higher than those that are used, and one element's may be many times that, which would shift the formation energies, but not the levels."]}, "run_times": {"this_property": ["Our DFT code, r²SCAN single point, 2 runs (8 atoms): 11 s (45 k-points) and 22 s (180 k-points) on 4 vCPUs (AMD EPYC).", "Our DFT code, r²SCAN single point with band energies (8 atoms, 120 k-points, bands at 195 k-points): 22 s on 16 vCPUs (AMD EPYC).", "Our DFT code, r²SCAN single point with band energies, 2 runs (8 atoms, 120 k-points, bands at 15 k-points): 28 to 32 s each on 4 vCPUs (Intel Xeon).", "Our DFT code, HSE06 single point with band energies (8 atoms, 75 k-points, bands at 1 k-point): 80 s on 16 vCPUs (AMD EPYC).", "Our DFT code, r²SCAN single point with band energies (8 atoms, 100 k-points, bands at 4 k-points): 17 s on 4 vCPUs (AMD EPYC).", "Our DFT code, r²SCAN DFPT Γ-point phonons, permittivity and Born charges with their ground state (8 atoms, 180 k-points, further k-points of its own for the field's response): 2.6 min on 16 vCPUs (AMD EPYC).", "pydefect, finite-size charge corrections, 7 runs: 2 to 3 s each on 4 vCPUs, summing to 16 s.", "Its runs, timed or not, include those on the perfect crystal, and any on an element, but not those behind its hull of competing phases."]}}